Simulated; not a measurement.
{"formula": "Mg5SeS4", "space_group": "I4/mmm", "property": "electronic permittivity and Born charges", "method": {"name": "HSE06 perturbation theory, with the ions held, on the structure from r²SCAN", "program": "dft", "known_error": "In our tests of HSE06 on 19 crystals without moments, the electronic permittivity was typically 2% from the measured one, and at worst 35% too low."}, "notes": ["Those differ slightly, which adds to the error of any difference between the runs, and can by itself fail a check.", "The indices and the reflectance, at normal incidence, hold well below the gap and above the vibrations, and the polarisability is by Clausius and Mossotti's relation. A single permittivity is a mean over directions, and the single index and the reflectance follow from the mean electronic permittivity. The principal indices are listed lowest first, and the birefringence is their spread.", "Tensors have x along a and y in the plane of a and b, and a Born tensor is that of the atom at its site's listed position, with a row for each direction of the field. An element's sites are numbered in the structure's order.", "The structure's stability wasn't tested in HSE06.", "The remaining notes are on the crystal's structure and ground state.", "The gap in r²SCAN is typically 20 to 30% too narrow, by our tests."], "caution": "Some of these results are doubtful; see the notes after them.", "values": {"electronic_permittivity": 5.12, "refractive_index": 2.26, "principal_refractive_indices": [2.259, 2.264, 2.264], "birefringence": 0.005, "reflectance_below_the_gap": 0.15, "electronic_polarisability_Å3_per_formula_unit": 25.1, "electronic_permittivity_tensor": [[5.13, 0, 0], [0, 5.13, 0], [0, 0, 5.1]], "born_charges_e": [{"site": "Mg1", "mean": 2.32, "tensor": [[2.38, 0, 0], [0, 2.38, 0], [0, 0, 2.18]]}, {"site": "Mg2", "mean": 2.37, "tensor": [[2.34, 0, 0], [0, 2.34, 0], [0, 0, 2.43]]}, {"site": "Mg3", "mean": 2.36, "tensor": [[2.35, 0, 0], [0, 2.35, 0], [0, 0, 2.37]]}, {"site": "Se", "mean": -2.21, "tensor": [[-2.27, 0, 0], [0, -2.27, 0], [0, 0, -2.08]]}, {"site": "S1", "mean": -2.41, "tensor": [[-2.4, 0, 0], [0, -2.4, 0], [0, 0, -2.42]]}, {"site": "S2", "mean": -2.38, "tensor": [[-2.35, 0, 0], [0, -2.35, 0], [0, 0, -2.44]]}]}, "structure": {"cell": {"a": 3.722, "c": 26.274}, "sites": [["Mg", "2a", 0, 0, 0], ["Mg", "4e", 0, 0, 0.2003], ["Mg", "4e", 0, 0, 0.3964], ["Se", "2b", 0, 0, 0.5], ["S", "4e", 0, 0, 0.1018], ["S", "4e", 0, 0, 0.2989]], "relaxed_in": "r²SCAN", "starting_structure": "a calculated one from the Alexandria database"}, "ground_state": {"method": "r²SCAN", "program": "dft", "energy_above_hull_meV_per_atom": 13, "magnetic_order": "none"}, "notes_on_the_results": {"notes": ["The field's k-mesh was a little too coarse. So HSE06's response is corrected by two thirds of the change that r²SCAN shows from that mesh to a converged one, since HSE06's electronic permittivity changed by about that share in our tests. Uncorrected, the mean electronic permittivity is 5.09."]}, "run_times": {"this_property": ["HSE06 single point (10 atoms, 25 k-points): 8 s on 16 vCPUs (AMD EPYC).", "HSE06 DFPT permittivity and Born charges with their ground state, 2 runs (10 atoms): 4.4 min (25 k-points) and 10 min (49 k-points) on 16 vCPUs.", "r²SCAN DFPT permittivity and Born charges with their ground state (10 atoms, 49 k-points): 78 s on 4 vCPUs (AMD EPYC).", "r²SCAN DFPT permittivity and Born charges with their ground state (10 atoms, 49 k-points, 49-point k-mesh for the density and further k-points of its own for the field's response): 30 s on 4 vCPUs (AMD EPYC).", "Together these used 4.1 vCPU-hours."]}}